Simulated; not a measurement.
{"formula": "MgO", "space_group": "Fm-3m", "property": "point defect", "of": {"defect": "interstitial Al"}, "method": {"name": "HSE06 supercell at one k-point, with the atoms relaxed from where r²SCAN left them after a search in PBEsol, and corrected for its size, with r²SCAN's changes of energy in a larger supercell of 160 atoms", "program": "VASP 6.6.1, with our DFT code for the band gap and the permittivities, and pydefect 0.10.1 for the correction", "known_error": "This sort of defect wasn't checked systematically, but donors' levels deeper than 0.1 eV were 0.3 eV from measured ones on average, and anion vacancies' 0.5 eV; those tests had no larger supercell and no relaxation in the hybrid. This method failed a later check on impurities of many sorts, though it would have passed without the cases in Ge. It missed 11 of 52 measured levels, and we allowed at most a fifth. With each missed one put at a band edge, it was off by 17% of the gap on average, and a guess of mid-gap by 24%. That leaves out 54 more, which it hadn't settled or hadn't been run for. Of the 33 in hosts other than Ge it missed 2, and was off by 9%, against that guess's 24%."}, "notes": ["Charges from +3 to +1 were calculated, in a supercell of 78 atoms whose images lie 9.9 Å apart. There, at one mean-value k-point, away from Γ, VASP relaxed six defect structures with PBEsol, and then, with r²SCAN, the best at each charge that the defect held. A relaxation stops, often at its first step in the second functional, once it is predicted to gain under 4 meV more in the first or 8 meV in the second, and that gain is counted. One that runs out of steps may have up to 50 meV left. The size correction (after Kumagai and Oba) uses a static permittivity of 9.8.", "Each charge's spin was chosen at a k-point that splits degenerate levels, and in PBEsol unless another came close there, so a higher one may be the true one. Only its likeliest places were calculated, so a lower one may have been missed. Only the nearest neighbours are listed, so longer bonds may be left out.", "The remaining notes are on the crystal's structure and ground state.", "The gap in r²SCAN is typically 20 to 30% too narrow, by our tests."], "caution": "Some of these results are doubtful; see the notes after them.", "structure": {"cell": {"a": 4.204}, "sites": [["Mg", "4a", 0, 0, 0], ["O", "4b", 0.5, 0.5, 0.5]], "relaxed_in": "r²SCAN", "starting_structure": "a measured one from the Crystallography Open Database"}, "values": {"host_band_gap_eV": 6.54, "stable_charges": [3, 2, 1, 0], "further_charges_may_be_stable": true, "transition_levels": [{"charges": "+3/+2", "above_valence_band_eV": 4.41, "below_conduction_band_eV": 2.13}, {"charges": "+2/+1", "above_valence_band_eV": 4.62, "below_conduction_band_eV": 1.93}, {"charges": "+1/0", "above_valence_band_eV": 6.49, "below_conduction_band_eV": 0.05, "kind": "shallow donor"}], "capture_of_a_carrier": {"charge_before": 2, "captures": "hole", "zero_phonon_line_eV": 4.41, "relaxation_energy_eV": 2.57, "mean_phonon_energy_meV": 51, "huang_rhys_factor": 50.8, "classical_barrier_to_nonradiative_capture_eV": 0.33, "emission_peak_if_radiative_eV": 1.84, "emission_width_at_300_K_eV": 0.98}}, "ground_state": {"method": "r²SCAN", "program": "our DFT code", "energy_above_hull_meV_per_atom": 0, "magnetic_order": "none"}, "notes_on_the_results": {"notes": ["VASP then relaxed the perfect cell and three of the defect's structures in HSE06, on the same lattice. The perfect cell's atoms hardly moved. The valence-band top is the perfect cell's highest level, moved by r²SCAN's step from its k-point to the true top, and the gap of 6.5 eV is HSE06's by our DFT code.", "With r²SCAN, VASP also relaxed the states that are stable or nearly so in a larger supercell, of 160 atoms whose images lie 12.6 Å apart, and corrected them likewise. That changed their energies by −0.15 eV at +3, −0.09 eV at +2 and −0.12 eV at +1. HSE06 wasn't run in that cell, and its energies at those charges are given the same changes.", "As the Fermi level rises through the gap, the defect's charge goes from +3 to +2, then +1, then 0. (+3/+2) lies 4.41 eV above the valence-band top and 2.13 eV below the conduction-band bottom. (+2/+1) lies 4.62 eV above the valence-band top and 1.93 eV below the conduction-band bottom. (+1/0) is shallow: no supercell had that charge, and a hydrogen-like model with a calculated band mass of 0.37 free-electron masses binds it by roughly 0.053 eV. No negative state was found to be stable in the gap.", "Counting from the valence-band top, the study from r²SCAN's energies, in the same gap, has (+3/+2) at 4.44 eV; (+2/+1) at 4.82 eV; (+1/0) shallow, about 0.053 eV from the conduction-band bottom by a hydrogen-like model.", "At a charge of +3, it has 4 O at 1.72 Å. At a charge of +2, with one unpaired electron and 49% of the atoms' spin on one Al and one Mg, it has 3 O at 1.76 Å, and one Mg atom has moved 1.4 Å away from it. At a charge of +1, it has 3 O at 1.80 Å, and one Mg atom has moved 1.3 Å away from it.", "The defect's own relaxation in HSE06 gained 0.00 eV at +3, 0.00 eV at +2 and 0.01 eV at +1.", "At a charge of +2 the defect can capture a hole from the valence-band top, which frees 4.41 eV. The atoms then move, by 7.6 amu^½ Å in mass-weighted distance, and give 2.57 eV to phonons, so the emission peaks at 1.84 eV. Of that relaxation, 0.25 eV is the correction for the cell's size, mostly for the ions' polarisation beyond it. The motion and its forces are only those within the cell. By the forces that set off that motion, the phonons' mean energy is 51 meV, and so the Huang–Rhys factor is 51. That makes the band 0.85 eV wide at half its height in the cold, and 0.98 eV at 300 K. The two states' parabolas cross 0.33 eV up, which is the classical barrier to capture without light. Any error in HSE06's gap passes into these energies. Stiff modes rule the phonons' mean energy, so the Huang–Rhys factor is a lower bound. In our one test, HSE06 put the emission of C in GaN 0.6 eV too low.", "No run was made at a charge of 0, so a deeper state there isn't ruled out. No run was made at a negative charge, since the search stops where PBEsol shows no level of the defect's own for more electrons, so such a state isn't ruled out. No search was made for a distortion that traps its electron on the host's atoms, and one so light is taken to stay free.", "A shallow level's depth isn't the hybrid's own, since the model takes its mass and permittivity from the study in r²SCAN. The charge +2 is stable by only 0.10 eV, which is within this method's error, so it may not be stable at all. HSE06 often makes so wide a gap too narrow, by a few tenths of an eV or, in the widest, by over 2 eV, so levels may lie further from one edge or both than is given, and one just inside the true gap may be missed.", "The functionals r²SCAN and HSE06 agree that this defect can turn positive (a donor level), and that it is stable at a charge of +3, +2, +1 and 0. A level counts here however deep it is, and needn't dope the crystal. Further charges may be stable in each. Of the levels that can be compared, (+2/+1) differs most: r²SCAN and HSE06 put it 74% and 71% of the way up their gaps, and differ by 3% of the gap. These results aren't independent: the hybrid starts from r²SCAN's structures and spins and tries no other charge, and r²SCAN takes HSE06's band edges. The defect wasn't calculated in DD-RSH-CAM.", "Across a series of dopants between the atoms in this crystal, r²SCAN, HSE06 and DD-RSH-CAM mostly agree on the trend of the levels that all three give as values. Among 10 dopants, 93 pairs of those levels have the same charges and lie at least 5% of the gap apart in some functional, and all three put 79 of these pairs in the same order. That leaves out any level that one of them doesn't settle, on which they may agree less. On whether a dopant can turn positive, negative, both or neither anywhere in the gap, they agree for 8 of the 9 whose stable charges all three give.", "The remaining notes are on the crystal's structure and ground state.", "Learned potentials relaxed some other structures of this formula and put them higher, and DFT didn't calculate them, so one may still be lower."]}, "run_times": {"this_property": ["Our DFT code, r²SCAN single point (2 atoms, 8×8×8 k-mesh): 4 s on 4 vCPUs (Intel Xeon).", "Our DFT code, HSE06 single point (2 atoms, 7×7×7 k-mesh): 2 s on 16 vCPUs (Intel Xeon).", "Our DFT code, r²SCAN single point with band energies (2 atoms, 10×10×10 k-mesh, bands at 4 k-points): 6 s on 4 vCPUs (Intel Xeon).", "Our DFT code, r²SCAN DFPT Γ-point phonons, permittivity and Born charges with their ground state (2 atoms, 8×8×8 k-mesh, further k-points of its own for the field's response): 7 s on 4 vCPUs (Intel Xeon).", "pydefect, finite-size charge corrections, 17 runs: 1 to 3 s each on 4 vCPUs (AMD EPYC), summing to 39 s.", "Its runs, timed or not, include those on the perfect crystal, and the semilocal search for the defect's structures."]}}